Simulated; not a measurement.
{"formula": "Au7In2SnBi2", "space_group": "C2/m", "property": "Mössbauer parameters", "of": {"nucleus": "119Sn"}, "method": {"name": "r²SCAN", "program": "dft", "known_error": "In our tests its isomer shifts missed 27 measured ones by 0.12 mm/s on average, and its splittings were typically a quarter off, and too large for tin(II)."}, "notes": ["The parameters are for atoms at rest. Velocities are for the γ ray of 23.87 keV. The splitting has the sign of eQVzz, for the excited level's tabulated quadrupole moment Q of −132 mb (Stone, IAEA, INDC(NDS)-0833, 2021).", "The isomer shift is against CaSnO₃ or SnO₂, from the density at the nucleus by a straight line that is fitted to the measured shifts of 27 sites. How well it ranks similar crystals hasn't been tested.", "Spin–orbit coupling is left out, which can move the gradients at and beside Au, In, Sn and Bi. In our tests it moved some heavy elements' by next to nothing, and Bi's in Bi₂Se₃ by over half.", "Where the asymmetry is near 1, the signs and Vzz's axis say little."], "structure": {"cell": {"a": 6.016, "b": 5.858, "c": 15.856, "beta": 94.78}, "sites": [["Au", "2a", 0, 0, 0], ["Au", "4i", 0.1182, 0, 0.424], ["Au", "8j", 0.2109, 0.2489, 0.8609], ["In", "4i", 0.0668, 0, 0.2549], ["Sn", "2b", 0, 0.5, 0], ["Bi", "4i", 0.3846, 0, 0.5875]], "relaxed_in": "r²SCAN", "starting_structure": "a calculated one from the Alexandria database"}, "values": {"sites": {"Sn": {"isomer_shift_mm_per_s": 2.38, "quadrupole_splitting_mm_per_s": -0.62, "Vzz_1e21_V_per_m2": 6.7, "asymmetry": 0.83, "Vzz_axis": "at 90° to its shortest bond (to Au)"}}}, "ground_state": {"method": "r²SCAN", "program": "dft", "energy_above_hull_meV_per_atom": 106, "magnetic_order": "none"}, "notes_on_the_results": {"notes": ["At Sn, a coarser mesh of k-points changes the quadrupole splitting by 0.05 mm/s.", "By Löwdin's projections, Sn's valence shell holds 1.74 s and 2.85 p electrons, of which the p orbital along the axis of Vzz holds 0.91 electrons, and the two across it 0.97 each on average. These counts move charge from anions to cations, so they compare only between sites with like neighbours, and to about 0.03 electron. In our tests an imbalance of under 0.2 electron followed the gradient poorly. In a few test crystals an s electron was worth about +3.6 mm/s of shift, and a p electron −0.4."]}, "run_times": {"this_property": ["r²SCAN single point with electric field gradients, 2 runs (12 atoms): 14 s (384 k-points) and 36 s (726 k-points) on 16 vCPUs (Intel Xeon).", "r²SCAN single point (12 atoms, 392 k-points): 15 s on 16 vCPUs (AMD EPYC).", "Together these used 17 vCPU-minutes."]}}